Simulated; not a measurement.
{"formula": "Sc2Pd3Zn4", "space_group": "C2/m", "property": "plasma frequency and Fermi velocity", "method": {"name": "r²SCAN", "program": "The DFT code and BoltzTraP2 26.3.1", "known_error": "In our tests on 28 metals, its plasma frequencies missed the measured ones by 13% in the median and were mostly too high, most of all in the magnets Fe and FeSn, at 1.7 and 2.6 times the measured."}, "notes": ["BoltzTraP2 interpolated the bands from 432 irreducible k-points. The sums over the Fermi surface are at 300 K, without spin–orbit coupling. The plasma frequency is Drude's, unscreened. All electrons are taken to have one mean free path λ, which isn't calculated. Correlations that make electrons heavier are left out."], "values": {"plasma_frequency_eV": 4.31, "rms_fermi_velocity_1e5_m_per_s": 6.21, "resistivity_times_mean_free_path_1e-16_ohm_m2": 16.9, "lowest_plasma_frequency_eV": 3.5, "highest_plasma_frequency_eV": 4.97, "resistivity_times_mean_free_path_along_best_axis_1e-16_ohm_m2": 12.8, "resistivity_times_mean_free_path_along_worst_axis_1e-16_ohm_m2": 24.5}, "structure": {"cell": {"a": 8.84, "b": 3.945, "c": 8.423, "beta": 107.65}, "sites": [["Sc", "4i", 0.3284, 0, 0.7675], ["Pd", "2a", 0, 0, 0], ["Pd", "4i", 0.333, 0, 0.4292], ["Zn", "4i", 0.0092, 0, 0.3501], ["Zn", "4i", 0.3358, 0, 0.1067]], "relaxed_in": "r²SCAN", "starting_structure": "a calculated one from the Alexandria database"}, "ground_state": {"method": "r²SCAN", "program": "dft", "energy_above_hull_meV_per_atom": 30, "magnetic_order": "none"}, "notes_on_the_results": {"notes": ["The plasma frequency is 4.97 eV along b, 4.35 at 18° from the normal to the bc plane and 3.50 at 18° from c, with a root mean square of 4.31. On their own k-mesh, these sums have 0.29 states per eV and atom at the Fermi level.", "The resistivity times λ is 12.8 × 10⁻¹⁶ Ω m² along b, 17.1 at 14° from the normal to the bc plane and 24.5 at 14° from c, with a harmonic mean of 16.9."]}, "run_times": {"this_property": ["r²SCAN single point with band energies, 3 runs (9 atoms, 320 k-points): from 11 s (bands at 164 k-points) to 18 s (bands at 432 k-points) on 16 vCPUs (AMD EPYC), summing to 46 s.", "BoltzTraP2, band interpolation and Boltzmann transport, 2 runs (9 atoms, 5 bands): 7 s (164 irreducible k-points) and 9 s (432 irreducible k-points) on 4 vCPUs (AMD EPYC).", "Together these used 13 vCPU-minutes."]}}